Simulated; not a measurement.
{"formula": "NaCaBr3", "space_group": "R-3", "property": "band gap", "method": {"name": "HSE06, without phonons or spin–orbit coupling, but for the values that name the coupling", "program": "dft"}, "notes": ["The change that spin–orbit coupling makes to the gap is from HSE06 made self-consistent with it."], "values": {"band_gap_eV": 5.86, "gap_type": "direct", "valence_top_at": "Γ", "conduction_bottom_at": "Γ", "least_direct_gap_eV": 5.86, "band_gap_with_spin_orbit_eV": 5.71, "least_direct_gap_with_spin_orbit_eV": 5.71}, "structure": {"cell": {"a": 7.301, "c": 19.821}, "sites": [["Na", "6c", 0, 0, 0.1486], ["Ca", "6c", 0, 0, 0.3434], ["Br", "18f", 0.0105, 0.314, 0.2505]], "relaxed_in": "r²SCAN+rVV10", "starting_structure": "a calculated one, made by putting other elements into a structure from the Materials Project or the Crystallography Open Database and relaxing it with the learned potential PET-OMat"}, "ground_state": {"method": "r²SCAN+rVV10", "program": "dft", "energy_above_hull_meV_per_atom": 6, "band_gap_eV": 5.32, "magnetic_order": "none"}, "notes_on_the_results": {"on_the_method": {"known_error": "In our tests on ten ionic halides to which it gave 4 to 6 eV, HSE06 was 1.1 to 2.6 eV narrower than the measured band gap."}}, "run_times": {"this_property": ["HSE06 single point with band energies (10 atoms, 16 k-points, bands at 2 k-points): 6 s on 16 vCPUs (AMD EPYC 9R45).", "r²SCAN+SOC single point with band energies (10 atoms, 25 k-points, with a search for the band edges over many further k-points): 6 s on 16 vCPUs (AMD EPYC).", "HSE06+SOC single point (10 atoms, 16 k-points): 20 s on 16 vCPUs (AMD EPYC).", "r²SCAN single point, 2 runs (10 atoms): 7 s (50 k-points) and 11 s (5×5×5 k-mesh) on 4 vCPUs (Intel Xeon).", "r²SCAN single point with band energies (10 atoms, 50 k-points, bands at 40 k-points): 5 s on 16 vCPUs (Intel Xeon).", "r²SCAN single point with band energies (10 atoms, 50 k-points, bands at 3 k-points): 6 s on 4 vCPUs (Intel Xeon Platinum 8488C).", "Together these used 11 vCPU-minutes."]}}